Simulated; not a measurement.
{"subject": "Segregation of Mg to the coincidence interface of Cu(111) with N-terminated WC-type TaN(0001)", "series": ["Guests at the coincidence interface of Cu(111) with N-terminated WC-type TaN(0001), in which the guest changes", "Mg at the interfaces of Cu (fcc), in which the other material or the faces that meet changes"], "method": "Plane-wave PAW r²SCAN, at a cutoff of 510 eV, with no spin–orbit coupling, zero-point energy or entropy. The periodic cell has 147 sites and one guest for every 0.66 nm² of the interface, 8.8 Å from its images. Its size is fixed, and its second interface, whose atoms are held, is 14.0 Å away across the Cu. The learned potential PET-MAD proposed forms at the interface from 19 starts. r²SCAN relaxed 4 of those forms, mostly the likeliest to be lowest. The perfect crystal, in a cell of 108 sites, was searched likewise. The starts had the guest both on sites and in holes, and an atom that it replaces goes to the perfect crystal. A guest beside a vacancy wasn't tried, and a large one may lie lower there. Nor was it tried on the sites of the TaN or inside that, where it may lie lower. Relaxations ran to 0.015 eV/Å, looser than the program's default, on 6 k-points with a Gaussian smearing of 0.25 eV. Each energy is a single point on 35 k-points, at a smearing of 0.15 eV, with a search for lower electronic states, extrapolated to no smearing. In those the program solves a few k-points and interpolates to the rest, which isn't its default, and the search's trials take a coarser mesh. The other cells' meshes are about as dense. The other methods are such single points on r²SCAN's lowest structures, scaled to their own volume of Cu: PBEsol (480 eV, lengths × 0.9964) and RPBE (480 eV, lengths × 1.0269). Neighbours are an element's atoms up to 1.25 times as far as its nearest. A segregation energy is a form's energy less that of the guest's lowest form in the perfect crystal, so a negative one means that the interface binds it. Whether the guest would dissolve or precipitate isn't tested.", "known_errors": "In our tests on 6 cases at interfaces, twice the area moved the lowest segregation energy by 0.04 eV on average (8% of the mean size, and at most 0.11 eV), and the change in the work of separation by 0.07 eV on average (8% of the mean size, and at most 0.18 eV). Harder searches on other potentials found a form over 0.05 eV lower, in the bulk or at the interface, in none of 20 random cases, and on the faces in 4 of 20. None of those tests had a compound wire or SiO2. ", "lab_check": "Too few measurements could be compared to pass or fail our segregation energies at interfaces. Against the only one, a loosely measured enthalpy at Al's interface with Al₂O₃, r²SCAN bound the guest too weakly, by 57% of the measured size.", "clean_interface": {"method": "r²SCAN", "surface_cells_of_wire_and_partner": [4, 3], "angle_between_their_shortest_lattice_vectors_deg": 30.0, "wire_strain_percent": 0, "partner_principal_strains_percent": [-0.6, -0.6], "wire_thickness_A": 14.0, "partner_thickness_A": 9.9, "wire_atoms_in_a_full_layer": 12, "wire_atoms_added_at_the_interface": 0, "wires_outer_layers": [{"atoms": 12, "spacing_from_the_partners_first_layer_A": 1.65}], "pairs_across_the_interface": {"Cu-N": {"shortest_A": 1.88, "within_2.44_A": {"pairs_per_nm2": 31.6, "mean_A": 2.1}}, "Cu-Ta": {"shortest_A": 2.92, "within_3.62_A": {"pairs_per_nm2": 40.6, "mean_A": 3.34}}}, "work_of_parting_one_layer_within_the_wire_J_m2": 3.32, "found_by": "learned potentials' searches over translations and the number of the wire's atoms, with the lowest forms relaxed in r²SCAN. The orientation and termination were chosen, and the interface was kept sharp."}, "in_the_perfect_crystal": [{"form": "in place of Cu", "r²SCAN": {"site_without_the_guest": {"neighbours": "12 Cu at a mean 2.53 Å", "Voronoi_volume_A3": 11.4}, "guest_to_neighbours_A": {"Cu": [2.58, 2.58, 2.58, 2.58, 2.58, 2.58, 2.58, 2.58, 2.58, 2.58, 2.58, 2.58]}, "guest_Voronoi_volume_A3": 12.2, "largest_move_of_the_host_A": 0.06, "guest_Bader_charge_e": 1.59}}], "at_the_interface": [{"form": "in place of Cu, 0.8 Å from the plane", "such_places_per_nm2": 13.55, "r²SCAN": {"site_without_the_guest": {"neighbours": "2 N at a mean 2.13 Å, 9 Cu at a mean 2.54 Å and 3 Ta at a mean 3.39 Å", "Voronoi_volume_A3": 10.9}, "guest_off_that_site_A": 0.42, "guest_to_neighbours_A": {"N": [2.05, 2.06], "Cu": [2.53, 2.56, 2.58, 2.61, 2.61, 2.69, 2.71, 2.72, 2.8]}, "guest_Voronoi_volume_A3": 11.2, "largest_move_of_the_host_A": 0.31, "guest_Bader_charge_e": 1.66, "segregation_energy_eV": -1.16}}, {"form": "in place of Cu, 1.0 Å from the plane (the tightest site)", "such_places_per_nm2": 4.52, "r²SCAN": {"site_without_the_guest": {"neighbours": "1 N at a mean 1.88 Å and 9 Cu at a mean 2.50 Å", "Voronoi_volume_A3": 10.5}, "guest_to_neighbours_A": {"N": [1.92], "Cu": [2.49, 2.49, 2.49, 2.54, 2.55, 2.55, 2.63, 2.63, 2.63]}, "guest_Voronoi_volume_A3": 11.3, "largest_move_of_the_host_A": 0.07, "guest_Bader_charge_e": 1.6, "segregation_energy_eV": -0.15}}, {"form": "in place of Cu, 2.8 Å from the plane (the roomiest site)", "such_places_per_nm2": 4.52, "r²SCAN": {"site_without_the_guest": {"neighbours": "12 Cu at a mean 2.54 Å", "Voronoi_volume_A3": 11.5}, "guest_to_neighbours_A": {"Cu": [2.56, 2.56, 2.56, 2.59, 2.59, 2.59, 2.59, 2.59, 2.59, 2.61, 2.61, 2.61]}, "guest_Voronoi_volume_A3": 12.2, "largest_move_of_the_host_A": 0.07, "guest_Bader_charge_e": 1.59, "segregation_energy_eV": -0.04}}, {"form": "in place of Cu, 2.9 Å from the plane", "such_places_per_nm2": 13.55, "r²SCAN": {"site_without_the_guest": {"neighbours": "12 Cu at a mean 2.53 Å", "Voronoi_volume_A3": 11.4}, "guest_to_neighbours_A": {"Cu": [2.5, 2.55, 2.55, 2.56, 2.57, 2.57, 2.58, 2.59, 2.6, 2.6, 2.61, 2.64]}, "guest_Voronoi_volume_A3": 12.1, "largest_move_of_the_host_A": 0.07, "guest_Bader_charge_e": 1.59, "segregation_energy_eV": 0.0}}], "lowest_form": {"segregation_energy_eV": {"r²SCAN": -1.16, "PBEsol": -1.09, "RPBE": -1.13}, "agreement": "The methods agree on the sign. In r²SCAN, PBEsol and RPBE the interface binds the guest. They span 0.07 eV, or 6% of the largest."}, "cohesion": {"method": "The cell is parted between its two materials by 13 Å of vacuum, with a dipole correction, and relaxed. The change in the work of separation is the guest's energy on the faces less that in its lowest form at the interface (Rice and Wang's measure), so a positive one strengthens it and a negative one embrittles it. This is ideal brittle parting, with no plasticity, and it matters only as far as the guest gathers there. r²SCAN relaxed 3 of the potential's forms on the faces. The two materials stay joined at the cell's second interface.", "lab_check": "This sort missed its lab check, of the sign of a guest's effect on adhesion. With the guest in the lowest form that counted on either face, r²SCAN (in some cases r²SCAN+rVV10) had the right sign in 12 of 13 cases where it lowers a measured adhesion, and in 6 of 11 where it raises one (3 of 11 before we found values on oxides' faces unsound, and stopped counting them). With the guest kept on the wire's face those were 9 of 13 and 9 of 11. Most of the measurements are loose, and a bare face can be far more reactive than a real one.", "doubts": ["Some of these results are doubtful; see the notes after them."], "with_the_guest_on_the_face_of_the_wire": {"form": "in place of Cu, 0.6 Å beyond the outermost plane of the face of Cu", "r²SCAN": {"site_without_the_guest": {"neighbours": "9 Cu at a mean 2.52 Å"}, "guest_off_that_site_A": 0.55, "guest_to_neighbours_A": {"Cu": [2.63, 2.63, 2.63, 2.63, 2.63, 2.63, 2.93, 2.93, 2.94]}, "largest_move_of_the_host_A": 0.05, "guest_Bader_charge_e": 1.49, "change_in_work_function_eV": -0.24, "segregation_energy_eV": -0.6}, "change_in_work_of_separation_eV_per_guest": {"r²SCAN": 0.55, "PBEsol": 0.45, "RPBE": 0.77}, "at_this_coverage": {"r²SCAN": {"J_m2": 0.13, "percent_of_the_clean_work": 5.6}}, "agreement": "The methods agree on the sign. In r²SCAN, PBEsol and RPBE it raises the work of this parting, which isn't the easiest. They span 0.32 eV, or 42% of the largest."}, "with_the_guest_on_the_face_of_the_other_material": {"form": "added, 1.3 Å beyond the outermost plane of the face of TaN", "r²SCAN": {"guest_to_neighbours_A": {"N": [2.01, 2.01, 2.01]}, "largest_move_of_the_host_A": 0.11, "guest_Bader_charge_e": 1.72, "change_in_work_function_eV": -2.58, "segregation_energy_eV": -2.27}, "change_in_work_of_separation_eV_per_guest": {"r²SCAN": -1.11, "PBEsol": -0.99, "RPBE": -0.33}, "at_this_coverage": {"r²SCAN": {"J_m2": -0.27, "percent_of_the_clean_work": -11.2}}, "agreement": "The methods agree on the sign. In r²SCAN, PBEsol and RPBE it lowers the work of separation of the interface. They span 0.78 eV, or 70% of the largest."}, "notes_on_the_results": {"doubts": ["So its faces are metastable, and the value of a guest that disturbs them is unsure by up to about 1.1 eV."]}}, "structure": {"about": "The lowest form at the interface, relaxed in r²SCAN, in Å, from the guest outwards. The interface is normal to z.", "cell": [[7.585, 4.379, 0.0], [-7.585, 4.379, 0.0], [0.0, 0.0, 23.935]], "atoms": "Mg 0.00 0.00 0.00; N 1.45 0.41 1.40; N -1.10 -1.05 1.39; Cu -1.24 2.16 -0.43; Cu -2.55 -0.03 -0.27; N -1.07 1.85 1.43; Cu 1.32 2.20 -0.28; Cu 2.60 -0.02 -0.22; Cu -1.27 -2.28 -0.23; Cu 1.33 -2.30 -0.40; Cu -1.21 0.62 -2.35; Cu 1.33 0.64 -2.29; Cu 0.05 -1.57 -2.32; Ta 0.59 -1.03 2.67; N 1.42 -2.47 1.47; Ta 0.59 1.89 2.63; Ta -1.95 0.43 2.63; Cu 0.07 2.83 -2.35; Cu -2.45 -1.54 -2.33; Cu 2.58 -1.53 -2.34; N 1.42 3.36 1.37; N -3.63 0.44 1.38; Ta 3.11 0.43 2.64; Ta -1.94 -2.48 2.64; N 3.95 -1.02 1.37; Cu -3.79 2.14 -0.24; N 1.43 0.44 4.13; N -1.11 -1.03 4.13; Cu 3.86 2.09 -0.39; Cu -2.49 2.82 -2.35; Cu -3.75 0.65 -2.30; Cu 2.60 2.82 -2.35; Cu 3.87 0.61 -2.32; Cu 0.08 1.32 -4.38; N 3.96 1.89 1.48; Cu -1.18 -0.87 -4.39; Cu 1.33 -0.86 -4.38; N -1.10 1.90 4.11; Ta 3.12 -2.49 2.62; Ta 0.58 -3.95 2.63; Cu -4.98 -0.11 -0.18; N 1.43 -2.49 4.13; Cu 5.13 -0.12 -0.17; Cu -2.46 1.32 -4.40; Cu 2.61 1.32 -4.39; Ta -4.48 -1.02 2.62; Cu 0.07 -3.07 -4.37; N 1.42 3.36 4.12; N -3.63 0.44 4.12; Ta 0.58 -1.02 5.55; Cu -1.19 3.52 -4.38; Cu 1.35 3.51 -4.40; N 3.96 -1.02 4.12; Cu -3.71 -0.86 -4.39; Ta 0.58 1.90 5.54; Ta -1.95 0.44 5.54; Cu 3.86 -0.86 -4.40; N 3.95 1.90 4.13; Ta 5.65 -1.04 2.61; Ta 3.11 0.44 5.54; Ta -1.95 -2.48 5.54; Cu 0.09 -0.17 -6.45; N 6.48 0.44 1.38; Cu -6.25 0.60 -2.33; Cu -4.98 1.33 -4.38; Cu 6.38 0.63 -2.27; Ta 3.11 -2.48 5.54; Ta 0.58 -3.94 5.54; Cu -1.17 2.02 -6.45; Cu 5.14 1.32 -4.37; Cu 1.36 2.02 -6.44; Cu -2.43 -0.17 -6.44; Cu -1.17 -2.36 -6.44; Cu 2.62 -0.17 -6.44; Cu 1.36 -2.36 -6.44; N 1.42 0.45 6.96; N -1.11 -1.02 6.96; Ta -4.48 -1.02 5.54; N -1.11 1.90 6.95; N 1.42 -2.48 6.95; Cu -7.52 -0.03 -0.22; N 6.48 0.43 4.12; Cu 0.09 4.21 -6.44; Cu -3.70 2.02 -6.45; Cu 3.89 2.02 -6.45; N 1.42 3.36 6.96; N -3.64 0.44 6.96; Ta 5.64 -1.02 5.53; N 3.95 -1.02 6.96; Cu -4.96 -0.17 -6.45; N 3.95 1.90 6.95; Cu 5.15 -0.17 -6.45; Ta 0.57 -1.01 8.45; Cu -1.16 0.52 -8.51; Cu 1.38 0.52 -8.49; Cu 0.11 -1.66 -8.51; Ta 0.58 1.91 8.45; Ta -1.96 0.45 8.45; Cu 0.12 2.71 -8.51; Cu -2.41 -1.67 -8.51; Ta 3.10 0.45 8.45; Ta -1.95 -2.47 8.45; Cu 2.64 -1.67 -8.51; Cu -2.42 2.72 -8.51; Cu -3.68 0.52 -8.49; Cu 2.64 2.72 -8.51; Ta 3.10 -2.47 8.45; Ta 0.57 -3.93 8.45; Cu 3.90 0.52 -8.51; N 6.47 0.44 6.96; Ta -4.49 -1.00 8.45; N -1.11 -1.01 9.70; N 1.41 0.45 9.71; N -1.11 1.91 9.59; N 1.41 -2.47 9.59; Ta 5.63 -1.00 8.45; N 1.41 3.37 9.70; N -3.64 0.45 9.71; N 3.94 -1.01 9.70; N 3.94 1.91 9.59; Cu -6.21 0.52 -8.51; Cu 0.14 1.19 -10.54; Cu 6.43 0.52 -8.49; Cu 1.41 -0.96 -10.56; Cu -1.13 -0.97 -10.62; Cu -2.42 1.22 -10.55; Cu 2.64 1.22 -10.55; Cu 0.11 -3.16 -10.55; Cu -1.12 3.42 -10.56; Cu -3.65 -0.96 -10.55; Cu 1.39 3.41 -10.62; Cu 0.18 -0.33 11.26; Cu 3.92 -0.97 -10.62; Cu 1.36 1.91 11.26; Cu -2.35 -0.23 11.26; Cu 2.71 -0.23 11.26; Cu -1.17 -2.47 11.26; N 6.47 0.45 9.71; Cu -1.11 1.91 11.47; Cu -4.92 1.19 -10.54; Cu 5.19 1.19 -10.54; Cu 1.41 -2.47 11.47; Cu 0.18 4.15 11.26; Cu -3.70 1.91 11.26; Cu 3.94 1.91 11.47; Cu -4.88 -0.33 11.26; Cu 5.23 -0.33 11.26"}, "run_times": ["relaxations with the learned potential PET-MAD, which propose the guest's sites, 3 runs (108 to 147 atoms): 126 to 215 s each on 16 vCPUs (AMD EPYC).", "r²SCAN relaxation, 10 runs (108 to 147 atoms): 95 to 1,891 s each on 8 vCPUs (AMD EPYC, Intel Xeon).", "r²SCAN single point, with a search for lower electronic states, in the DFT code, 2 runs (108 to 147 atoms): 36 to 69 s each on one H200.", "r²SCAN single point, with a search for lower electronic states, in the DFT code, 6 runs (108 to 147 atoms): 745 to 7,956 s each on 16 vCPUs (AMD EPYC, Intel Xeon).", "PBEsol stresses of the perfect crystal, for its lattice, in the DFT code (1 atoms): 4 s on 16 vCPUs (AMD EPYC).", "PBEsol single point, with a search for lower electronic states, in the DFT code, 2 runs (108 to 147 atoms): 350 to 534 s each on 16 vCPUs (AMD EPYC, Intel Xeon).", "PBEsol single point, with a search for lower electronic states, in the DFT code, 3 runs (108 to 147 atoms): 22 to 58 s each on one H200.", "RPBE stresses of the perfect crystal, for its lattice, in the DFT code (1 atoms): 5 s on 16 vCPUs (AMD EPYC).", "RPBE single point, with a search for lower electronic states, in the DFT code, 2 runs (108 to 147 atoms): 466 to 634 s each on 16 vCPUs (AMD EPYC, Intel Xeon).", "RPBE single point, with a search for lower electronic states, in the DFT code, 4 runs (108 to 148 atoms): 30 to 106 s each on one H100.", "RPBE single point, with a search for lower electronic states, in the DFT code, 2 runs (147 atoms): 35 to 98 s each on one H200.", "r²SCAN relaxation, in which at least one calculation stopped for want of memory: 234 s on 8 vCPUs (AMD EPYC).", "r²SCAN relaxation (147 atoms): 21 s on one H200.", "r²SCAN relaxation, 4 runs (147 to 148 atoms): 679 to 1,277 s each on 16 vCPUs (AMD EPYC, Intel Xeon).", "r²SCAN single point, with a search for lower electronic states, in the DFT code, 3 runs (147 to 148 atoms): 184 to 215 s each on one H100.", "PBEsol single point, with a search for lower electronic states, in the DFT code, 3 runs (147 to 148 atoms): 48 to 66 s each on one H100."]}